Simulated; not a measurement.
{"formula": "Sr2CaGe2N2", "space_group": "P2_1/m", "property": "Bader charges", "method": {"name": "r²SCAN, with Bader's analysis of the density", "program": "our DFT code", "known_error": "In our tests on over 100 crystals, our DFT code's and VASP's mean charges of an element differed by 0.01 e in the median, and by about 0.3 e at most, in perchlorates, where our DFT code's match a calculation with all the electrons."}, "notes": ["Sites are numbered by element in the order of the structure's list, and are given only where an element's atoms differ by 0.05 e or more.", "A Bader charge is not an oxidation state: in a salt it's usually smaller, and in an alloy it also counts how the atoms share the space.", "Our own script averages the atoms' charges, and gives any maximum of the density on a bond between two like atoms of a non-metal or metalloid to those atoms.", "Electrons between the atoms, as in an electride, count as an atom's unless the density has a maximum there."], "structure": {"cell": {"a": 8.868, "b": 3.82, "c": 9.42, "beta": 110.7}, "sites": [["Sr", "2e", 0.1248, 0.25, 0.3508], ["Sr", "2e", 0.3184, 0.25, 0.946], ["Ca", "2e", 0.5109, 0.25, 0.6603], ["Ge", "2e", 0.7535, 0.25, 0.3504], ["Ge", "2e", 0.9156, 0.25, 0.9439], ["N", "2e", 0.5636, 0.25, 0.1802], ["N", "2e", 0.675, 0.25, 0.511]], "relaxed_in": "r²SCAN", "starting_structure": "a calculated one, made by putting other elements into a structure from the Materials Project or the Crystallography Open Database and relaxing it with the learned potential PET-OMat"}, "values": {"mean_charges_e": {"Sr": 1.41, "Ca": 1.46, "Ge": -0.33, "N": -1.81}, "charges_of_unlike_sites_e": {"Ge1": 0.28, "Ge2": -0.95}, "mean_basin_volumes_Å3": {"Sr": 19.6, "Ca": 14.0, "Ge": 29.3, "N": 18.8}}, "ground_state": {"method": "r²SCAN", "program": "our DFT code", "energy_above_hull_meV_per_atom": 22, "magnetic_order": "none"}, "run_times": {"this_property": ["Our DFT code, r²SCAN single point with Bader charges (14 atoms, 320 k-points): 19 s on 16 vCPUs (AMD EPYC)."]}}